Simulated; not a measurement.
{"formula": "PrBS3", "space_group": "Pna2_1", "property": "band gap under pressure", "method": {"name": "r²SCAN, from cells of slightly less and more volume with the shape and atoms relaxed, at 0 K", "program": "our DFT code", "known_error": "In our tests of r²SCAN on nine mostly stiff crystals without moments, the gap's dE/d ln V was on average 1.0 eV from the measured one and its dE/dP 7 meV per GPa, though a soft crystal's error per GPa can be many times that; none of those tests used our PAW files with 4f in the core."}, "notes": ["With 4f held in the core, the band edges are those of the other electrons, and the real crystal may have a 4f level between them.", "The remaining notes are on the crystal's structure and ground state.", "Pr is calculated as trivalent, with its 4f electrons held in the core, so their moment and levels are left out. Its PAW file is pslibrary's, regenerated with an added f projector that was set by agreement with VASP.", "The gap in r²SCAN is usually too narrow, but the 4f levels that are left out, above all Pr's and Tb's, can really lie inside a wide gap, and make the real one narrower still."], "caution": "Some of these results are doubtful; see the notes after them.", "structure": {"cell": {"a": 7.676, "b": 6.034, "c": 8.99}, "sites": [["Pr", "4a", 0.1144, 0.0713, 0], ["B", "4a", 0.146, 0.5963, 0.1715], ["S", "4a", -0.0017, 0.4039, 0.5133], ["S", "4a", 0.1725, 0.8348, 0.2937], ["S", "4a", 0.2041, 0.8665, 0.7022]], "relaxed_in": "r²SCAN", "starting_structure": "a measured one from the Crystallography Open Database"}, "values": {"gap_slope_with_pressure_meV_per_GPa": 4.1, "gap_slope_with_log_volume_eV": -0.24, "least_direct_gap_slope_with_log_volume_eV": 0.85, "hydrostatic_bulk_modulus_GPa": 58.7}, "ground_state": {"method": "r²SCAN", "program": "our DFT code", "energy_above_hull_meV_per_atom": 0, "band_gap_eV": 2.77, "magnetic_order_without_4f_moments": "none"}, "notes_on_the_results": {"notes": ["With 2% less and more volume (steps of 0.02 in ln V), and the shape and atoms relaxed, the pressure changes by +1.23 and −1.12 GPa, which is a bulk modulus of 58.7 GPa. Each 1% of volume changes a by 0.50%, b by 0.24% and c by 0.26%.", "The r²SCAN gap changes by +3 meV when squeezed and by −6 meV when stretched, so dE/d ln V is −0.24 eV and dE/dP is 4.1 meV per GPa. The two sides differ, so that slope is rough.", "The least direct gap changes by −18 meV when squeezed and by +16 meV when stretched, so its dE/d ln V is 0.85 eV and its dE/dP is −14.5 meV per GPa.", "A slope of under 1 eV in the volume is within the method's error, so even its sign is unsure."]}, "run_times": {"this_property": ["Our DFT code, r²SCAN relaxation in a fixed cell, 8 runs (20 atoms, 96 k-points): from 19 s (3 steps) to 31 s (4 steps) on 16 vCPUs (AMD EPYC), summing to 3.4 min.", "Our DFT code, r²SCAN single point with band energies, 3 runs (20 atoms, 24 k-points): from 10 s (bands at 30 k-points) to 18 s (bands at 48 k-points) on 16 vCPUs (AMD EPYC), summing to 45 s.", "Together these used 66 vCPU-minutes."]}}